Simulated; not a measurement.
{"formula": "SrMnZnP", "space_group": "P4/nmm", "property": "relaxed structure and formation energy", "method": {"name": "r²SCAN+rVV10", "program": "dft"}, "notes": ["A learned potential took the relaxation's first steps, and DFT finished it. No distortion of lower symmetry was looked for, except any that an order of spins or orbitals brings, so the crystal may be unstable against one.", "The hull is built from a list of measured and predicted phases of these elements, in the same method. Most of those were relaxed by a learned potential and then loosely by DFT, which in a few left the potential's cell as it was.", "In our tests the cohesive energies of 22 transition metals missed by 0.4 eV per atom on average, and a compound carries its elements' errors in proportion.", "The states at the Fermi level are averaged over about 0.1 eV.", "Our list of phases has no other structure of this formula, so none was compared.", "r²SCAN+rVV10 can give a metal moments that are too large, or that the real one lacks, and can choose the wrong order."], "structure": {"origin_choice": 2, "cell": {"a": 3.882, "c": 11.562}, "sites": [["Sr", "2c", 0.25, 0.25, 0.2577], ["Mn", "2a", 0.75, 0.25, 0], ["Zn", "2b", 0.75, 0.25, 0.5], ["P", "2c", 0.25, 0.25, 0.8756]], "relaxed_in": "r²SCAN+rVV10", "before_relaxation": {"source": "a calculated one from the Alexandria database", "space_group": "P4/nmm", "origin_choice": 2, "cell": {"a": 3.735, "c": 11.817}, "sites": [["Sr", "2c", 0.25, 0.25, 0.2456], ["Mn", "2a", 0.75, 0.25, 0], ["Zn", "2b", 0.75, 0.25, 0.5], ["P", "2c", 0.25, 0.25, 0.8867]]}}, "values": {"formation_energy_eV_per_atom": -0.643, "energy_above_hull_meV_per_atom": 141, "cohesive_energy_eV_per_atom": 3.3, "band_gap_eV": 0.0, "states_at_fermi_level_per_eV_per_atom": 0.44, "unenhanced_sommerfeld_coefficient_mJ_per_K2_per_mol_of_atoms": 1.04, "density_g_per_cm3": 4.55, "volume_Å3_per_atom": 21.79, "magnetic_order": "antiferromagnetic", "kind_of_order_is_decided_in_this_method": true, "net_moment_μB_per_formula_unit": 0.0, "dimensions_of_bonding": 3, "is_polar": false, "nearest_neighbours_Å": {"Mn–P": 2.42, "Zn–Zn": 2.75, "Sr–P": 3.15}, "neighbours": {"Sr": "4 P at 3.15 Å and 4 Zn at 3.41 Å", "Mn": "4 P at 2.42 Å and 4 Mn at 2.75 Å [MnP₄ tetrahedron]", "Zn": "4 Zn at 2.75 Å and 4 Sr at 3.41 Å", "P": "4 Mn at 2.42 Å and 4 Sr at 3.15 Å [PMn₄Sr₄ square antiprism]"}, "shortest_distances_of_other_pairs_Å": {"Sr–Mn": 3.56, "Sr–Sr": 3.88}, "lowest_mixture_of_other_formulas": [{"formula": "Sr2MnP2", "space_group": "Ibam", "share_of_atoms": 0.572, "formation_energy_eV_per_atom": -1.175, "structure_is_from": "our own calculations"}, {"formula": "MnZn", "space_group": "Pm-3m", "share_of_atoms": 0.229, "formation_energy_eV_per_atom": -0.115, "structure_is_from": "the Materials Project"}, {"formula": "Sr4Zn51", "space_group": "R-3", "share_of_atoms": 0.146, "formation_energy_eV_per_atom": -0.218, "structure_is_from": "the Materials Project"}, {"formula": "SrMn2P2", "space_group": "I4/mmm", "share_of_atoms": 0.053, "formation_energy_eV_per_atom": -1.002, "structure_is_by_analogy": true}], "energy_above_that_mixture_meV_per_atom": 141}, "notes_on_the_results": {"notes": ["Through its 4 P, Sr shares edges with 4 Sr and 4 Mn, and corners with 4 Sr (Sr–P–Sr 121°) and 8 Mn. Through its 4 P, Mn shares edges with 4 Sr and 4 Mn, and corners with 8 Sr and 4 Mn (Mn–P–Mn 107°). That count leaves out Zn.", "The formation energy is relative to fcc Sr (ferromagnetic in r²SCAN+rVV10, unlike the real metal; the moments lower that metal by about 8 meV per Sr atom), antiferromagnetic δ-Mn (lower in r²SCAN+rVV10 than its usual form), hcp Zn and black P (measured enthalpies usually start from red P or else from white P, which lies higher)."], "on_the_method": {"known_error": "On compounds with a large volume per atom in our tests, it missed measured formation enthalpies by 0.06 eV per atom and volumes by 1.7% on average. Its competing phases and elements may have used any of our builds. Put on one zero, their energies agreed within 0.13 meV per atom in nine of ten, but about one magnetic run in fifty ended in another state."}}, "run_times": {"relaxation_and_ground_state": ["The learned potential PET-OMat, first guess at the structure, which DFT may not use (8 atoms): 10 s on 4 vCPUs (AMD EPYC).", "r²SCAN+rVV10 single point, 18 runs (8 atoms): from 10 s (50 k-points, spin-polarised) to 27 s (243 k-points, spin-polarised, light settings) on 4 vCPUs (Intel Xeon), summing to 5.7 min.", "r²SCAN+rVV10 single point, 20 runs (spin-polarised): from 5 s (16 atoms, 100 k-points, light settings) to 22 s (8 atoms, 486 k-points) on 16 vCPUs, summing to 3.8 min.", "r²SCAN+rVV10 relaxation, 7 runs (spin-polarised): from 11 s (8 atoms, 588 k-points, 4 steps) to 2.1 min (32 atoms, 80 k-points, 7 steps) on 16 vCPUs, summing to 3.5 min.", "r²SCAN+rVV10 single point with band energies (8 atoms, 486 k-points, bands at 126 k-points, spin-polarised): 20 s on 16 vCPUs (AMD EPYC).", "Together these used 2.4 vCPU-hours."]}}